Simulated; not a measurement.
{"formula": "LaRh(BO3)2", "space_group": "R-3", "property": "effective masses", "method": {"name": "r²SCAN without spin–orbit coupling or phonons, as the bare bands' conductivity masses, averaged over each edge's carriers at 300 K", "program": "The DFT code and BoltzTraP2 26.3.1"}, "notes": ["A carrier's mass is the harmonic mean over directions.", "The distance to the next band is the least at one k-point, among the states within 0.1 eV of the edge.", "Coordinates of k are in the reciprocal axes of the conventional cell.", "The remaining notes are on the crystal's structure and ground state.", "In our tests on compounds of Rh, Ir, Pd, Pt or Au with oxygen or a halogen, the gap in r²SCAN was typically 30 to 50% narrower than HSE06's, which may itself be too wide."], "caution": "Some of these results are doubtful; see the notes after them.", "structure": {"cell": {"a": 4.892, "c": 16.406}, "sites": [["La", "3a", 0, 0, 0], ["Rh", "3b", 0, 0, 0.5], ["B", "6c", 0, 0, 0.2349], ["O", "18f", 0.0381, 0.2979, 0.2398]], "relaxed_in": "r²SCAN", "starting_structure": "a calculated one from the Alexandria database"}, "values": {"electron_mass_mₑ": 2.0, "electron_masses_by_direction_mₑ": {"in the ab plane": 1.9, "along c": 2.3}, "electron_density_of_states_mass_mₑ": 4.9, "effective_density_of_conduction_states_at_300_K_per_cm3": 2.7e+20, "conduction_bottom_at": "zone-boundary point k = (0, 0.5, 1)", "distance_to_the_next_conduction_band_eV": 0.48, "hole_mass_mₑ": 3.1, "hole_masses_by_direction_mₑ": {"in the ab plane": 3.0, "along c": 3.4}, "hole_density_of_states_mass_mₑ": 6.9, "effective_density_of_valence_states_at_300_K_per_cm3": 4.5e+20, "valence_top_at": "zone-boundary point k = (0.5, 0, 0.5)", "distance_to_the_next_valence_band_eV": 0.17}, "ground_state": {"method": "r²SCAN", "program": "dft", "energy_above_hull_meV_per_atom": 43, "magnetic_order": "none"}, "notes_on_the_results": {"notes": ["The gap of these bands, 2.23 eV, is well under HSE06's with spin–orbit coupling, 3.79, but HSE06 can overstate the gaps of such compounds, so either may be the nearer."], "on_the_method": {"known_error": "We have no test on bands as narrow as its holes', whose masses depend strongly on the functional, and whose real carriers often hop as small polarons."}}, "run_times": {"this_property": ["r²SCAN single point with band energies (10 atoms, 81 k-points, bands at 114 k-points): 11 s on 4 vCPUs (AMD EPYC).", "r²SCAN single point with band energies, 4 runs (10 atoms, 81 k-points): from 5 s (bands at 198 k-points) to 13 s (bands at 320 k-points) on 16 vCPUs (AMD EPYC), summing to 36 s.", "BoltzTraP2, band interpolation and Boltzmann transport (10 atoms, 5 bands, 555 irreducible k-points): 8 s on 4 vCPUs (AMD EPYC).", "Together these used 11 vCPU-minutes."]}}